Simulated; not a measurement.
{"formula": "Rb8Rh3O8", "space_group": "C2/m", "property": "band gap", "method": {"name": "HSE06, without phonons or spin–orbit coupling", "program": "dft", "known_error": "In our tests HSE06 left no gap in two magnets that are measured to have one of about 1 eV or more."}, "notes": ["The calculation keeps the crystal's symmetry, so it could miss a gap that needs orbitals or charges to order, or atoms to pair.", "Spin–orbit coupling, which is left out, can open a gap in a partly filled 4d or 5d shell.", "An atomic sphere holds only a third to three quarters of a 4d or 5d ion's spin.", "The remaining notes are on the crystal's structure and ground state.", "Without a U, r²SCAN+rVV10 can turn an insulating oxide or halide with moments into a metal.", "r²SCAN+rVV10 can give a metal moments that are too large, or that the real one lacks, and can choose the wrong order."], "caution": "Some of these results are doubtful; see the notes after them.", "values": {"band_gap_eV": 0.0, "sizes_of_the_largest_moments_within_atomic_spheres_μB": {"Rh": 0.75, "O": 0.16}}, "structure": {"cell": {"a": 19.974, "b": 5.693, "c": 8.001, "beta": 106}, "sites": [["Rb", "4i", 0.1028, 0, 0.4659], ["Rb", "4i", 0.1647, 0, 0.9534], ["Rb", "4i", 0.3046, 0, 0.7213], ["Rb", "4i", 0.4794, 0, 0.2503], ["Rh", "2a", 0, 0, 0], ["Rh", "4i", 0.3114, 0, 0.2987], ["O", "4i", 0.0222, 0, 0.7912], ["O", "4i", 0.2259, 0, 0.3345], ["O", "4i", 0.3236, 0, 0.0828], ["O", "4i", 0.3898, 0, 0.4833]], "relaxed_in": "r²SCAN+rVV10", "starting_structure": "a calculated one from the Alexandria database"}, "ground_state": {"method": "r²SCAN+rVV10", "program": "dft", "energy_above_hull_meV_per_atom": 59, "band_gap_eV": 0.0, "magnetic_order": "ferromagnetic", "kind_of_order_is_decided_in_this_method": false}, "notes_on_the_results": {"notes": ["It isn't counted as a half-metal in HSE06: the majority spin has a gap of 0.39 eV, but the Fermi level lies at or beyond its upper edge.", "HSE06's run for the gap ends with other moments than the ground state's: the net moment per formula unit goes from 2.25 to 1.67 μB.", "The remaining notes are on the crystal's structure and ground state.", "The magnetic order is undecided, since the lowest states are too close to rank with confidence.", "The ground state leaves out spin–orbit coupling, which is strong on Rh, and can change or remove the moments, and with them the order and any gap."]}, "run_times": {"this_property": ["HSE06 single point with band energies (19 atoms, 36 k-points, bands at 8 k-points, spin-polarised): 2.7 min on 16 vCPUs (Intel Xeon).", "HSE06 single point with band energies (19 atoms, 36 k-points, bands at 8 k-points, spin-polarised): 3.2 min on 32 vCPUs (Intel Xeon).", "PBEsol+U single point, 2 runs (19 atoms, 9 k-points, spin-polarised): 20 to 24 s each on 4 vCPUs (Intel Xeon).", "PBEsol+U search for the lowest filling of the orbitals (19 atoms, 9 k-points, spin-polarised, light settings): 3.2 min on 4 vCPUs (Intel Xeon).", "Together these used 2.7 vCPU-hours."]}}